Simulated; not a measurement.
{"formula": "MnSn3", "space_group": "P-1", "property": "altermagnetism and spin splitting", "method": {"name": "r²SCAN", "program": "dft", "known_error": "Its classing of a given order agreed with a second analysis for all 137 antiferromagnets in our tests, so it is as sure as the calculated order and structure."}, "notes": ["The values leave out spin–orbit coupling.", "The remaining notes are on the crystal's structure and ground state.", "r²SCAN puts grey tin, the reference for Sn, about 0.1 eV per atom too far below white tin, the metal (against the real difference in Mehl et al., arXiv:2010.07168). So a metal's formation energy can be about 0.1 eV too high for each Sn atom, as our fit to measured intermetallics also finds, with a wide scatter. That changes its energy above the hull only where elemental Sn is a competing phase.", "r²SCAN can give a metal moments that are too large, or that the real one lacks, and can choose the wrong order."], "caution": "The crystal's structure or ground state is in some doubt; see the notes after the results.", "structure": {"cell": {"a": 5.537, "b": 5.523, "c": 7.1, "alpha": 91.38, "beta": 69.17, "gamma": 74.23}, "sites": [["Mn", "2i", 0.0305, 0.1115, 0.1685], ["Sn", "2i", 0.0783, 0.3573, 0.7905], ["Sn", "2i", 0.2905, 0.7795, 0.4115], ["Sn", "2i", 0.5016, 0.8003, 0.8164]], "relaxed_in": "r²SCAN", "starting_structure": "a calculated one from the Alexandria database"}, "values": {"is_altermagnet": false, "largest_spin_moment_within_a_sphere_μB": 3.76}, "ground_state": {"method": "r²SCAN", "program": "dft", "energy_above_hull_meV_per_atom": 127, "magnetic_order": "antiferromagnetic", "kind_of_order_is_decided_in_this_method": false}, "notes_on_the_results": {"notes": ["In the calculated order, spins are parallel out to 4.67 Å, and opposed in all of the Mn–Mn pairs at 4.81 Å and in none at 4.95 Å. The real crystal's pattern can be another.", "It isn't an altermagnet, since a translation takes one spin's atoms to the other's, which makes the two spins' bands the same at every k-point. None of the orders that were searched is one.", "The remaining notes are on the crystal's structure and ground state.", "Started from a learned potential's guess instead, DFT relaxes the crystal into another form, with space group C2/m and 24.61 Å³ per atom, which is 58 meV per atom lower.", "Another structure of this formula, one built by analogy with a form of CoSn₃, in space group Cmce, lies 53 meV per atom below the crystal.", "The magnetic order is undecided, since the lowest states are too close to rank with confidence."]}}